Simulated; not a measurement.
{"material": "amorphous SiO₂/largely crystalline HfO₂ with an oxide layer of Nb", "family": "dipole layers between amorphous silica and largely crystalline hafnia", "design": {"dopant": "Nb", "codopant": null, "share": 50}, "added_cations_1e14_per_cm2": {"Nb": 7.26}, "method": "Learned potentials made this structure. NEP89 quenched the two films, and PET-MAD relaxed them, and then, with every mass set to 25 u, melted the middle of the stack at 5000 K, held it at 3200 K for 4.5 ps, cooled it to 1400 K in 9 ps and then to 100 K, and relaxed it. r²SCAN at 500 eV (PAW, Γ point, dipole correction) then relaxed it for up to 12 steps, towards 0.12 eV/Å. Atoms tagged 0 stayed where the potentials put them, and those tagged 2 moved as one body. The undoped stacks' and crystalline oxides' values were calculated beforehand in the DFT code, with the same PAW files. A threshold shift is the vacuum step of a blank, which is the same stack with a layer of HfO₂, less this stack's.", "check_against_measurements": "This method missed its check: for six elements, differences between mean shifts were 0.32 V off, where 0.25 was allowed and predicting no change gives 0.44. That supports a large change's direction, and not its size. The other quantities are unchecked. No measured shift was compared for Nb.", "limits": "There is no silicon channel, gate metal or fixed charge, and the layer was put at the interface by hand. The potentials have no explicit long-range electrostatics. PET-MAD's energies favour large dipoles more than r²SCAN's do, so it probably exaggerates differences between layers. The slab's free faces can set its gap. The melt's height is fixed by an assumed volume for each oxide, which the added thickness mostly repeats.", "note": "This is one small glass. Its step scatters from glass to glass by 0.6 to 1.2 V, depending on the layer, so only the mean of many is a prediction. A state's shares are as the DFT code divides it among the atoms, and another division would give other shares.", "zero_of_the_shifts": "The blank only adds HfO₂ to HfO₂, which should shift nothing, yet its vacuum step lies 0.26 ± 0.05 V from that of the stack with no layer, for an unknown cause. So the zero of these shifts is unsure by about that much, and those from the blank were mostly more negative than the measured ones. This layer's mean shift is negative from the blank and positive from the stack with no layer, so the calculation doesn't show which way it moves a threshold.", "threshold_shift_of_all_cells_V": {"mean": -0.194, "standard_error": 0.054, "cells": 128, "mean_from_the_stack_with_no_layer": 0.071}, "r2SCAN": {"vacuum_step_hafnia_less_silica_eV": -1.63, "slab_gap_eV": 3.393, "highest_filled_state_shares": {"O": 0.95, "Si": 0.01, "Hf": 0.02, "Nb": 0.02}, "lowest_empty_state_shares": {"O": 0.33, "Si": 0.01, "Hf": 0.03, "Nb": 0.63}, "threshold_shift_V": 0.13, "largest_force_left_eV_per_angstrom": 0.071, "dopants": {"Nb": {"effective_coordination_number": 4.76, "oxygen_bond_angstrom": 1.917, "share_of_its_oxygens_on_Si": 0.44, "share_of_its_oxygens_on_Hf": 0.5}}, "Si_O_Si_bridges": 39, "oxygens_on_one_Si": 18, "O_O_bonds": 0}, "structure_from_the_learned_potentials": {"cell_angstrom": [10.5, 10.5, 30.0], "elements": "O Si O O O O Si O O O Si O O O Si O O Si O Si O Si O O O Si O Si Si O Si Si O O O O Si O O O O O Si O O O O O Si Si Si Si O O O O O O O O Si O O Si Si Si O O Si O Si O O Hf O Hf Hf Hf Hf O Hf O Hf Hf O O Hf O Hf O Hf O Hf O O Hf O O O Hf O Hf O O O O O O O O O O Hf O O O O O O O O O O O Hf Hf Hf O Hf O O Hf O O O O Hf O Hf O Hf O O O Nb O O Nb O O Nb O O O O Nb O O O O O O O O O Nb Nb O O Nb Nb O", "tags": "0101000010011010010001010111010000100011110111101101010110111110100100111122112212211212121122221111122122211221212221111222122111121211122221211111111111111111111111111111", "positions_angstrom": [[2.121, 7.28, 5.339], [6.813, 9.291, 9.846], [10.264, 1.556, 8.074], [9.283, 2.686, 15.12], [2.691, 8.242, 7.828], [8.355, 8.876, 6.893], [4.831, 10.38, 6.222], [0.05, 10.174, 6.113], [7.412, 5.533, 11.073], [6.27, 8.581, 8.461], [0.687, 0.964, 6.85], [3.07, 9.067, 10.84], [1.333, 2.593, 10.101], [10.127, 7.461, 5.71], [2.706, 7.532, 11.069], [0.096, 8.623, 8.126], [5.405, 4.219, 6.489], [4.456, 5.239, 10.071], [1.073, 3.748, 7.679], [0.381, 2.865, 8.833], [3.674, 9.359, 5.644], [10.426, 5.327, 12.482], [3.021, 3.514, 5.816], [7.766, 0.097, 9.587], [0.8, 4.905, 5.355], [7.148, 8.45, 14.119], [4.328, 7.171, 20.699], [7.92, 6.948, 11.657], [0.868, 6.426, 5.922], [5.232, 4.311, 11.144], [1.425, 3.586, 6.103], [3.498, 0.993, 8.445], [4.831, 1.484, 5.748], [4.603, 10.494, 7.815], [3.705, 0.433, 12.54], [6.742, 6.724, 6.731], [9.913, 8.779, 6.663], [4.023, 2.496, 8.047], [3.542, 0.914, 10.028], [2.838, 2.931, 12.294], [1.189, 0.58, 17.249], [9.496, 6.621, 12.008], [6.857, 8.356, 6.975], [3.089, 4.394, 9.929], [4.03, 6.659, 10.736], [9.465, 3.382, 9.403], [7.722, 8.159, 10.602], [1.055, 6.288, 7.541], [2.135, 3.678, 11.028], [9.68, 10.26, 13.634], [1.317, 7.613, 8.431], [4.354, 5.546, 16.998], [0.813, 2.128, 5.7], [0.409, 9.26, 13.207], [2.126, 0.716, 7.593], [7.355, 2.762, 11.008], [1.972, 1.636, 14.401], [6.137, 9.443, 5.979], [6.959, 7.362, 12.935], [1.504, 7.262, 9.992], [4.043, 10.3, 11.092], [1.166, 4.892, 11.522], [7.01, 2.465, 8.122], [5.452, 5.758, 7.102], [6.746, 4.168, 11.638], [3.242, 7.932, 6.31], [4.287, 6.706, 6.495], [5.576, 9.817, 10.8], [4.372, 2.923, 6.504], [5.309, 5.519, 8.708], [3.283, 1.781, 13.382], [7.014, 3.893, 13.201], [6.031, 9.341, 19.035], [6.217, 3.249, 20.544], [2.511, 3.317, 22.64], [4.262, 4.731, 23.126], [5.965, 0.959, 15.34], [9.386, 3.173, 20.476], [4.261, 9.978, 23.139], [6.016, 5.843, 22.846], [6.045, 8.134, 20.662], [9.51, 3.314, 22.644], [0.761, 4.729, 23.126], [2.613, 8.225, 20.548], [6.988, 3.68, 18.582], [2.511, 0.591, 22.843], [9.378, 8.358, 20.586], [4.26, 8.605, 24.611], [6.342, 8.688, 16.977], [7.757, 3.356, 24.599], [8.839, 3.349, 17.163], [5.72, 1.525, 19.445], [9.512, 2.063, 24.228], [2.51, 8.565, 22.656], [4.258, 3.359, 24.597], [0.762, 9.977, 23.139], [4.62, 1.594, 17.11], [7.963, 7.82, 17.879], [9.51, 9.826, 19.161], [2.41, 3.174, 20.489], [9.685, 4.471, 18.888], [7.763, 4.729, 23.129], [0.761, 6.163, 24.657], [7.184, 1.282, 13.891], [4.262, 0.92, 24.656], [6.008, 3.319, 22.642], [6.009, 8.566, 22.656], [4.281, 3.89, 20.936], [7.713, 9.737, 21.007], [0.762, 0.919, 24.658], [0.764, 3.358, 24.597], [7.389, 7.598, 15.489], [2.512, 7.31, 24.235], [9.096, 1.846, 18.593], [7.767, 6.163, 24.66], [9.511, 0.586, 22.848], [6.013, 0.592, 22.846], [2.438, 6.967, 18.816], [2.023, 4.326, 18.904], [4.291, 9.409, 17.134], [0.895, 9.684, 20.976], [9.513, 5.841, 22.842], [9.51, 8.563, 22.655], [4.261, 6.164, 24.655], [4.26, 0.189, 18.872], [7.76, 9.977, 23.141], [6.012, 2.067, 24.227], [2.944, 6.103, 16.445], [0.822, 0.39, 19.285], [7.773, 4.428, 21.059], [2.449, 9.406, 18.821], [2.512, 2.068, 24.225], [4.955, 7.056, 17.352], [2.51, 5.843, 22.841], [10.016, 7.798, 15.284], [0.585, 7.127, 20.494], [7.67, 0.45, 19.266], [7.762, 0.918, 24.661], [9.513, 7.309, 24.235], [0.762, 8.604, 24.611], [6.013, 7.312, 24.237], [4.157, 9.768, 20.859], [7.757, 8.603, 24.613], [7.795, 7.199, 20.548], [0.761, 5.622, 19.208], [5.215, 4.587, 16.011], [4.527, 1.962, 14.378], [9.033, 6.923, 16.625], [5.965, 9.397, 14.819], [0.566, 1.976, 20.498], [1.076, 7.73, 14.117], [7.811, 1.882, 20.761], [2.805, 1.454, 19.5], [10.005, 0.21, 15.166], [7.0, 2.594, 16.274], [0.684, 1.574, 15.802], [8.551, 5.183, 16.374], [7.014, 0.069, 17.086], [0.563, 5.893, 13.881], [0.71, 4.501, 21.005], [2.27, 7.41, 12.627], [4.445, 4.553, 18.291], [0.049, 6.678, 17.752], [9.549, 1.106, 12.726], [8.344, 9.368, 13.587], [8.476, 2.6, 13.466], [5.549, 3.214, 17.377], [9.591, 3.978, 12.656], [0.363, 3.081, 16.837], [8.052, 2.015, 9.385], [3.01, 7.931, 17.242], [2.114, 8.358, 15.609]]}, "structure_after_r2SCAN": {"cell_angstrom": [10.5, 10.5, 30.0], "elements": "O Si O O O O Si O O O Si O O O Si O O Si O Si O Si O O O Si O Si Si O Si Si O O O O Si O O O O O Si O O O O O Si Si Si Si O O O O O O O O Si O O Si Si Si O O Si O Si O O Hf O Hf Hf Hf Hf O Hf O Hf Hf O O Hf O Hf O Hf O Hf O O Hf O O O Hf O Hf O O O O O O O O O O Hf O O O O O O O O O O O Hf Hf Hf O Hf O O Hf O O O O Hf O Hf O Hf O O O Nb O O Nb O O Nb O O O O Nb O O O O O O O O O Nb Nb O O Nb Nb O", "tags": "0101000010011010010001010111010000100011110111101101010110111110100100111122112212211212121122221111122122211221212221111222122111121211122221211111111111111111111111111111", "positions_angstrom": [[2.121, 7.28, 5.339], [6.858, 9.284, 9.821], [10.264, 1.556, 8.074], [9.282, 2.53, 14.953], [2.691, 8.242, 7.828], [8.355, 8.876, 6.893], [4.831, 10.38, 6.222], [0.05, 10.174, 6.113], [7.467, 5.486, 10.903], [6.27, 8.581, 8.461], [0.687, 0.964, 6.85], [3.135, 9.061, 10.746], [1.351, 2.551, 10.073], [10.127, 7.461, 5.71], [2.747, 7.54, 11.013], [0.096, 8.623, 8.126], [5.405, 4.219, 6.489], [4.46, 5.223, 10.052], [1.073, 3.748, 7.679], [0.381, 2.865, 8.833], [3.674, 9.359, 5.644], [10.463, 5.296, 12.409], [3.021, 3.514, 5.816], [7.796, 0.084, 9.525], [0.8, 4.905, 5.355], [7.136, 8.408, 13.914], [4.333, 7.104, 20.435], [7.957, 6.895, 11.522], [0.868, 6.426, 5.922], [5.249, 4.314, 11.128], [1.425, 3.586, 6.103], [3.498, 0.993, 8.445], [4.831, 1.484, 5.748], [4.603, 10.494, 7.815], [3.74, 0.392, 12.506], [6.742, 6.724, 6.731], [9.913, 8.779, 6.663], [4.023, 2.496, 8.047], [3.603, 0.925, 10.025], [2.885, 2.921, 12.209], [1.152, 0.543, 17.062], [9.517, 6.572, 11.928], [6.857, 8.356, 6.975], [3.111, 4.369, 9.868], [4.049, 6.642, 10.705], [9.477, 3.406, 9.391], [7.805, 8.139, 10.503], [1.055, 6.288, 7.541], [2.158, 3.659, 10.964], [9.683, 10.194, 13.4], [1.317, 7.613, 8.431], [4.38, 5.542, 16.733], [0.813, 2.128, 5.7], [0.396, 9.193, 12.939], [2.126, 0.716, 7.593], [7.377, 2.735, 10.926], [1.993, 1.595, 14.268], [6.137, 9.443, 5.979], [6.941, 7.288, 12.761], [1.508, 7.266, 9.988], [4.103, 10.282, 11.056], [1.195, 4.878, 11.438], [7.065, 2.455, 8.05], [5.452, 5.758, 7.102], [6.784, 4.155, 11.53], [3.242, 7.932, 6.31], [4.287, 6.706, 6.495], [5.644, 9.799, 10.808], [4.372, 2.923, 6.504], [5.309, 5.519, 8.708], [3.31, 1.771, 13.286], [7.086, 3.9, 13.088], [6.034, 9.313, 18.801], [6.221, 3.184, 20.317], [2.509, 3.209, 22.405], [4.26, 4.623, 22.891], [5.974, 0.933, 15.143], [9.388, 3.116, 20.229], [4.259, 9.87, 22.904], [6.014, 5.735, 22.611], [6.037, 8.082, 20.418], [9.508, 3.205, 22.409], [0.759, 4.621, 22.891], [2.628, 8.16, 20.318], [6.971, 3.656, 18.365], [2.509, 0.483, 22.608], [9.362, 8.289, 20.344], [4.258, 8.496, 24.376], [6.352, 8.66, 16.758], [7.755, 3.248, 24.364], [8.84, 3.326, 16.922], [5.729, 1.484, 19.233], [9.51, 1.954, 23.993], [2.509, 8.457, 22.421], [4.256, 3.251, 24.362], [0.76, 9.869, 22.904], [4.637, 1.558, 16.918], [7.97, 7.806, 17.68], [9.522, 9.792, 18.946], [2.411, 3.128, 20.248], [9.692, 4.428, 18.654], [7.761, 4.621, 22.894], [0.759, 6.055, 24.422], [7.17, 1.243, 13.672], [4.26, 0.812, 24.421], [6.006, 3.211, 22.407], [6.007, 8.458, 22.421], [4.281, 3.838, 20.707], [7.714, 9.664, 20.773], [0.76, 0.811, 24.423], [0.762, 3.25, 24.362], [7.388, 7.562, 15.285], [2.51, 7.202, 24.0], [9.06, 1.83, 18.352], [7.765, 6.055, 24.424], [9.509, 0.478, 22.613], [6.012, 0.483, 22.61], [2.425, 6.934, 18.575], [2.039, 4.289, 18.669], [4.303, 9.404, 16.9], [0.901, 9.598, 20.751], [9.511, 5.733, 22.606], [9.508, 8.454, 22.42], [4.259, 6.056, 24.42], [4.279, 0.165, 18.636], [7.758, 9.868, 22.906], [6.01, 1.959, 23.992], [2.976, 6.113, 16.18], [0.85, 0.323, 19.077], [7.782, 4.354, 20.824], [2.48, 9.372, 18.606], [2.51, 1.96, 23.99], [4.964, 7.049, 17.129], [2.508, 5.735, 22.606], [9.98, 7.812, 15.084], [0.57, 7.052, 20.272], [7.689, 0.402, 19.032], [7.76, 0.81, 24.426], [9.511, 7.201, 24.0], [0.76, 8.496, 24.376], [6.011, 7.204, 24.002], [4.18, 9.685, 20.647], [7.755, 8.495, 24.378], [7.782, 7.137, 20.322], [0.763, 5.573, 18.977], [5.27, 4.596, 15.774], [4.556, 2.014, 14.252], [9.031, 6.905, 16.424], [5.968, 9.37, 14.604], [0.567, 1.921, 20.245], [1.063, 7.734, 13.969], [7.823, 1.816, 20.532], [2.825, 1.409, 19.291], [10.041, 0.122, 14.923], [6.986, 2.588, 16.032], [0.653, 1.534, 15.605], [8.558, 5.16, 16.156], [7.037, 0.041, 16.865], [0.611, 5.873, 13.792], [0.713, 4.432, 20.77], [2.339, 7.412, 12.57], [4.435, 4.544, 18.024], [0.048, 6.645, 17.537], [9.533, 1.041, 12.492], [8.329, 9.318, 13.361], [8.486, 2.534, 13.267], [5.552, 3.203, 17.155], [9.657, 3.936, 12.599], [0.366, 3.071, 16.611], [8.107, 1.987, 9.304], [3.023, 7.924, 17.024], [2.076, 8.402, 15.459]]}, "run_times": ["melt and quench of 2 cells with the learned potential PET-MAD, 64 runs (172 atoms): 2,460 to 5,323 s each on 4 vCPUs (AMD EPYC, Intel Xeon).", "r²SCAN relaxation, 128 runs (172 atoms): 103 to 619 s each on 16 vCPUs (AMD EPYC, Intel Xeon).", "HSE06 single point, 4 runs (172 atoms): 422 to 573 s each on 16 vCPUs (AMD EPYC)."]}